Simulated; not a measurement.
{"formula": "LaZn3Sb3", "space_group": "P6_3/mmc", "property": "relaxed structure and formation energy", "method": {"name": "r²SCAN+rVV10", "program": "dft"}, "notes": ["A learned potential took the relaxation's first steps, and DFT finished it. No distortion of lower symmetry was looked for, except any that an order of spins or orbitals brings, so the crystal may be unstable against one.", "The values with spin–orbit coupling rest on a further run, with no atom moved. All the others leave it out. The states at the Fermi level that it has with the coupling are averaged over about 0.1 eV.", "The hull is built from a list of measured and predicted phases of these elements, in the same method. Most of those were relaxed by a learned potential and then loosely by DFT, which in a few left the potential's cell as it was.", "A label such as Zn1 counts that element's sites, in the structure's order.", "The formation energy is relative to double hcp La, hcp Zn and rhombohedral Sb.", "With spin–orbit coupling a gap in r²SCAN+rVV10 is usually too narrow, so it needn't be nearer the real one than the gap without."], "caution": "Some of these results are doubtful; see the notes after them.", "structure": {"cell": {"a": 4.463, "c": 21.882}, "sites": [["La", "2a", 0, 0, 0], ["Zn", "2c", "1/3", "2/3", 0.25], ["Zn", "4f", "1/3", "2/3", 0.6275], ["Sb", "2d", "1/3", "2/3", 0.75], ["Sb", "4f", "1/3", "2/3", 0.0896]], "relaxed_in": "r²SCAN+rVV10", "before_relaxation": {"source": "a guess, made by putting other elements into another crystal's structure, and relaxing or resizing it with learned potentials", "space_group": "P6_3/mmc", "cell": {"a": 4.476, "c": 22.065}, "sites": [["La", "2a", 0, 0, 0], ["Zn", "2c", "1/3", "2/3", 0.25], ["Zn", "4f", "1/3", "2/3", 0.6276], ["Sb", "2d", "1/3", "2/3", 0.75], ["Sb", "4f", "1/3", "2/3", 0.0893]]}}, "values": {"formation_energy_eV_per_atom": -0.456, "energy_above_hull_meV_per_atom": 39, "cohesive_energy_eV_per_atom": 2.98, "band_gap_eV": 0.12, "gap_is_direct": false, "least_direct_gap_eV": 0.23, "density_g_per_cm3": 6.16, "volume_Å3_per_atom": 26.96, "magnetic_order": "none", "formation_energy_with_spin_orbit_eV_per_atom": -0.457, "band_gap_with_spin_orbit_eV": 0.0, "states_at_fermi_level_with_spin_orbit_per_eV_per_atom": 0.04, "dimensions_of_bonding": 3, "is_polar": false, "nearest_neighbours_Å": {"Zn–Sb": 2.58, "La–Sb": 3.24}, "neighbours": {"La": "6 Sb at 3.24 Å and 6 Zn at 3.80 Å", "Zn1": "3 Sb at 2.58 Å [trigonal plane]", "Zn2": "4 Sb (1 at 2.68 and 3 at 2.71 Å), 3 Zn at 3.72 Å and 3 La at 3.80 Å", "Sb1": "5 Zn (3 at 2.58 and 2 at 2.68 Å) [trigonal bipyramid]", "Sb2": "3 Zn at 2.71 Å and 3 La at 3.24 Å"}, "lowest_mixture_of_other_formulas": [{"formula": "La2ZnSb4", "space_group": "P-4m2", "share_of_atoms": 0.448, "formation_energy_eV_per_atom": -0.947, "structure_is_from": "the Materials Project"}, {"formula": "ZnSb", "space_group": "Pbca", "share_of_atoms": 0.345, "formation_energy_eV_per_atom": -0.055, "structure_is_from": "the Materials Project"}, {"formula": "LaZn13", "space_group": "Fm-3c", "share_of_atoms": 0.207, "formation_energy_eV_per_atom": -0.25, "structure_is_from": "the Materials Project"}], "energy_above_that_mixture_meV_per_atom": 39}, "notes_on_the_results": {"notes": ["With a gap as narrow as this crystal's, r²SCAN+rVV10 can put the wrong valley lowest, as it does in Ge.", "Another structure of this formula, one built by analogy with a form of LaZn₃As₃, in space group Pnma, lies 21 meV per atom below the crystal. That structure has a formation energy of −0.477 eV per atom and 25.1 Å³ per atom, and is listed with 28 atoms in its primitive cell. On its own mesh of k-points, that structure's gap is 0.1 eV in r²SCAN+rVV10 (a full calculation, which looks between those k-points, may find it up to 1 eV narrower, or closed).", "The relaxed crystal is itself among the listed phases, one built by analogy with a form of LaZn₃P₃.", "No moments survive from a start with parallel spins.", "The band gap is indirect, from Γ to M. The least direct gap lies at Γ.", "With spin–orbit coupling it has no gap, as the valence and conduction bands overlap by at least 0.05 eV.", "In r²SCAN+rVV10, a gap as narrow as this crystal's is often half the real one, or less."], "on_the_method": {"known_error": "On compounds with a large volume per atom in our tests, it missed measured formation enthalpies by 0.06 eV per atom and volumes by 1.7% on average. Its competing phases and elements may have used any of our builds. Put on one zero, their energies agreed within 0.13 meV per atom in nine of ten, but about one magnetic run in fifty ended in another state."}}, "run_times": {"relaxation_and_ground_state": ["The learned potential PET-MAD, first guess at the structure, which DFT may not use (14 atoms): 11 s on 4 vCPUs (Intel Xeon).", "r²SCAN+rVV10 single point, 6 runs (14 atoms): from 7 s (72 k-points, light settings) to 13 s (200 k-points) on 4 vCPUs (AMD EPYC), summing to 60 s.", "r²SCAN+rVV10 relaxation (14 atoms, 98 k-points, 5 steps): 17 s on 16 vCPUs (Intel Xeon).", "r²SCAN+rVV10 single point with band energies (14 atoms, 98 k-points, bands at 53 k-points): 13 s on 16 vCPUs (Intel Xeon).", "r²SCAN+rVV10 single point with band energies (14 atoms, 98 k-points, bands at 8 k-points): 9 s on 4 vCPUs (AMD EPYC).", "r²SCAN+rVV10+SOC single point with band energies (14 atoms, 72 k-points, bands at 8 k-points): 18 s on 16 vCPUs (Intel Xeon).", "r²SCAN+rVV10+SOC single point with density of states (14 atoms, 98 k-points, 784-point k-mesh for the density of states): 53 s on 16 vCPUs (Intel Xeon).", "Together these used 32 vCPU-minutes."]}}